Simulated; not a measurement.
{"formula": "MnFeAs", "space_group": "P4/nmm", "property": "pair of antisites", "of": {"defect": "Fe and Mn on each other's sites", "charge": 0}, "method": {"name": "r²SCAN supercell, relaxed in a fixed cell", "program": "dft", "known_error": "It wasn't checked against measurement; in our tests larger cells changed it by up to 0.52 eV, and may change it by more where the two atoms aren't neighbours or leave their sites."}, "notes": ["Two nearby atoms of unlike elements, from among As, Fe and Mn, were exchanged in a ferrimagnetic supercell of 48 atoms that repeats every 9.8 Å, and all atoms were relaxed in the fixed cell.", "The remaining notes are on the crystal's structure and ground state.", "r²SCAN puts the magnetic metals Cr, Fe and Co too low in energy beside many of their compounds, so one that has been made can seem unstable, most of all where that element is among its competing phases.", "A non-collinear magnetic order, of which none was calculated, may be lower.", "In square sheets of Fe in tetrahedra, r²SCAN gives moments that are too large, and often a gap. Real crystals with such sheets are mostly metals, with smaller moments or, as in FeSe and LiFeAs, no magnetic order.", "r²SCAN can give a metal moments that are too large, or that the real one lacks, and can choose the wrong order.", "r²SCAN's large moments on Mn made several metals' volumes over 5% too large in our tests."], "caution": "The crystal's structure or ground state is in some doubt; see the notes after the results.", "structure": {"origin_choice": 2, "cell": {"a": 3.693, "c": 6.435}, "sites": [["Mn", "2c", 0.25, 0.25, 0.3435], ["Fe", "2a", 0.75, 0.25, 0], ["As", "2c", 0.25, 0.25, 0.7325]], "relaxed_in": "r²SCAN", "starting_structure": "a calculated one from the Materials Project"}, "values": {"energy_to_exchange_two_nearby_atoms_eV": 0.47}, "ground_state": {"method": "r²SCAN", "program": "dft", "energy_above_hull_meV_per_atom": 4, "magnetic_order": "ferrimagnetic", "kind_of_order_is_decided_in_this_method": false}, "notes_on_the_results": {"notes": ["The cheapest pair that stays exchanged is Fe–Mn (2.85 Å), whose exchange takes 0.47 eV.", "The mean distance to the atoms that were nearest to each site goes from 2.57 to 2.59 Å with Mn on Fe's site (4 Fe and 4 As) and from 2.63 to 2.64 Å with Fe on Mn's site (5 As).", "The exchanged atoms' moments: Mn +3.3 μB, against +3.9 on its own site; Fe +3.0 μB, against +2.8 on its own site. Each is counted in a sphere whose size follows the atom's shortest bond, so part of a change can come from that. It changes the crystal's net moment by −0.63 μB.", "A learned potential (PET-OMat) gave DFT its first guesses, and found no other low minimum by pushing the atoms around this pair, leaving aside any in which it goes back. Also relaxed: Fe–Mn (2.91 Å), 0.32 eV higher; As–Fe (2.53 Å), 3.57 eV higher; As–Fe (4.48 Å), 4.39 eV higher. Part of that comparison is only on the relaxation's coarser k-points. As–Fe (5.05 Å) doesn't count, since on relaxing one of the two atoms goes back to its own site, or to another site of its element, or a like atom takes the site that it left. Further pairs were relaxed only with that potential, which puts As–Mn (2.48 Å), As–Mn (2.53 Å), As–Mn (2.66 Å) and 2 more higher, though it can misrank them.", "The remaining notes are on the crystal's structure and ground state.", "The magnetic order is undecided, since the lowest states are too close to rank with confidence.", "In its magnetic order, a distortion shifts atoms by up to 0.02 Å, which is averaged out in the structure that is given."]}, "run_times": {"this_property": ["The learned potential PET-OMat, relaxations of a supercell with an antisite pair, 2 runs (48 atoms): 50 s (8 defect positions) and 80 s (2 defect positions) on 16 vCPUs (AMD EPYC).", "r²SCAN relaxation in a fixed cell, 8 runs (48 atoms, 3×3×3 k-mesh, spin-polarised): from 83 s (4 steps) to 3.8 min (7 steps) on 16 vCPUs, summing to 20 min.", "r²SCAN single point, 9 runs (48 atoms, spin-polarised): from 63 s (3×3×3 k-mesh) to 8.9 min (192 k-points) on 16 vCPUs, summing to 23 min.", "r²SCAN single point, 2 runs (6 atoms, spin-polarised): 10 s (216 k-points) and 36 s (1,536 k-points) on 4 vCPUs (AMD EPYC).", "Together these used 12 vCPU-hours.", "Its runs, timed or not, include those on the perfect crystal."]}}